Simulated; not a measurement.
{"formula": "Hf(SeO4)2", "space_group": "P-3m1", "property": "effective masses", "method": {"name": "r²SCAN+rVV10 without spin–orbit coupling or phonons, as the bare bands' conductivity masses, averaged over each edge's carriers at 300 K", "program": "The DFT code and BoltzTraP2 26.3.1", "known_error": "We have no test on bands as narrow as its holes', whose masses depend strongly on the functional, and whose real carriers often hop as small polarons, while in our tests the electrons' masses of 12 semiconductors were 8% off HSE06's."}, "notes": ["A carrier's mass is the harmonic mean over directions.", "The distance to the next band is the least at one k-point, among the states within 0.1 eV of the edge.", "Coordinates of k are in the reciprocal axes of the conventional cell.", "The remaining notes are on the crystal's structure and ground state.", "The gap in r²SCAN+rVV10 is typically 20 to 30% too narrow, by our tests."], "values": {"electron_mass_mₑ": 0.58, "electron_masses_by_direction_mₑ": {"in the ab plane": 0.45, "along c": 1.3}, "electron_density_of_states_mass_mₑ": 0.62, "effective_density_of_conduction_states_at_300_K_per_cm3": 1.2e+19, "conduction_bottom_at": "Γ", "distance_to_the_next_conduction_band_eV": 1.03, "hole_mass_mₑ": 5.7, "hole_masses_by_direction_mₑ": {"in the ab plane": 5.4, "along c": 6.3}, "hole_density_of_states_mass_mₑ": 13, "effective_density_of_valence_states_at_300_K_per_cm3": 1.1e+21, "valence_top_at": "near k = (0, 0.11, 0.12)", "distance_to_the_next_valence_band_eV": 0.0}, "structure": {"cell": {"a": 5.508, "c": 6.041}, "sites": [["Hf", "1a", 0, 0, 0], ["Se", "2d", "1/3", "2/3", 0.3022], ["O", "2d", "1/3", "2/3", 0.5655], ["O", "6i", 0.1741, 0.8259, 0.1965]], "relaxed_in": "r²SCAN+rVV10", "starting_structure": "a calculated one from the Alexandria database"}, "ground_state": {"method": "r²SCAN+rVV10", "program": "dft", "energy_above_hull_meV_per_atom": 31, "magnetic_order": "none"}, "notes_on_the_results": {"notes": ["The valence band comes within 0.02 eV of its top at Γ too."]}, "run_times": {"this_property": ["r²SCAN+rVV10 single point with band energies, 2 runs (11 atoms, 4×4×4 k-mesh): 7 s (bands at 1 k-point) and 10 s (bands at 55 k-points) on 4 vCPUs (AMD EPYC).", "r²SCAN+rVV10 single point with band energies, 4 runs (11 atoms, 4×4×4 k-mesh): from 8 s (bands at 270 k-points) to 10 s (bands at 320 k-points) on 16 vCPUs (AMD EPYC), summing to 35 s.", "BoltzTraP2, band interpolation and Boltzmann transport (11 atoms, 6 bands, 413 irreducible k-points): 8 s on 4 vCPUs (AMD EPYC).", "Together these used 11 vCPU-minutes."]}}